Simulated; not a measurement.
{"formula": "ScGaGe", "space_group": "Cmmm", "property": "orbital make-up of the electronic states", "method": {"name": "r²SCAN, with Löwdin's projections of the states", "program": "our DFT code", "known_error": "In our tests on 61 crystals, our DFT code and VASP agreed within 0.05 eV on a centre and 1 point on a share nine times in ten, but another choice of orbitals often changes a share by 10 to 60% of itself, and typically moves a centre by 0.1 eV, or by 0.3 for an early metal's d and 0.7 for a metal's p."}, "notes": ["Our DFT code projects the states on free atoms' orbitals, made orthogonal by Löwdin's method, and our own script averages over energy, so counts and shares are approximate.", "A shell's centre is the mean energy of the middle 80% of its filled states, over all its element's atoms, and its marks are the means around their 10% and 90% points. Its count includes its share of the bonds, so a formally empty shell has one too.", "Energies are from the Fermi level, and states are counted down to −17 eV. A shell may have gaps between its marks, so its centre is a mean and needn't be a level. Weight in a distant band can pull a mark far out, and the centre too.", "Densities of states are of both spins, and are converged to about 5%, except beside narrow peaks and in dips. Those at the Fermi level are averaged over about 0.1 eV, so beside a steep edge they take in its tail.", "The rest of the states lies in shells that aren't named, such as most elements' outer s, or in no orbital, as between the atoms. Most metals' empty p shells aren't projected on, so their neighbours' counts and shares take in part of that weight.", "The d shell of Sc is wide enough to take in part of the neighbours' states, so its weight in the filled states and at the Fermi level can be too high."], "values": {"filled_shells": {"Sc 3d": {"electrons_per_atom": 2.0, "centre_eV": -2.13, "lower_mark_eV": -6.7, "upper_mark_eV": -0.3}, "Ga 4s": {"electrons_per_atom": 1.2, "centre_eV": -6.21, "lower_mark_eV": -9.8, "upper_mark_eV": -2.1}, "Ga 4p": {"electrons_per_atom": 2.0, "centre_eV": -3.74, "lower_mark_eV": -9.1, "upper_mark_eV": -0.6}, "Ge 4s": {"electrons_per_atom": 1.4, "centre_eV": -8.44, "lower_mark_eV": -10.9, "upper_mark_eV": -3.4}, "Ge 4p": {"electrons_per_atom": 2.8, "centre_eV": -3.13, "lower_mark_eV": -7.3, "upper_mark_eV": -1.1}}, "states_at_the_fermi_level_per_eV_per_atom": 0.42, "mean_states_per_eV_per_atom_in_ranges_from_the_fermi_level": {"−1.5 to 0 eV": 0.43, "−0.3 to 0 eV": 0.48, "0 to 0.3 eV": 0.39, "0 to 1.5 eV": 0.43}, "shares_at_the_fermi_level_percent": {"Sc 3d": 50, "Ga 4p": 25, "Ge 4p": 15, "Ge 4s": 4, "Ga 4s": 3, "the rest": 4}, "states_at_the_fermi_level_per_eV_per_atom_of_its_element": {"Sc 3d": 0.63, "Ga 4s": 0.044, "Ga 4p": 0.32, "Ge 4s": 0.048, "Ge 4p": 0.19}}, "structure": {"cell": {"a": 3.932, "b": 13.572, "c": 4.011}, "sites": [["Sc", "4i", 0, 0.3498, 0], ["Ga", "2a", 0, 0, 0], ["Ga", "2c", 0.5, 0, 0.5], ["Ge", "4j", 0, 0.1762, 0.5]], "relaxed_in": "r²SCAN", "starting_structure": "a calculated one, made by putting other elements into a structure from the Materials Project or the Crystallography Open Database and relaxing it with the learned potential PET-OMat"}, "ground_state": {"method": "r²SCAN", "program": "our DFT code", "energy_above_hull_meV_per_atom": 64, "magnetic_order": "none"}, "notes_on_the_results": {"notes": ["Within 1.5 eV of the Fermi level the density of states, per eV and atom and averaged over about 0.1 eV, is highest (0.54) at +0.70 eV. Within 1.5 eV of the Fermi level it is lowest (0.33) at +0.40 eV."]}, "run_times": {"this_property": ["Our DFT code, r²SCAN single point with density of states (6 atoms, 900 k-points, 4,624-point k-mesh for the density of states): 22 s on 16 vCPUs (AMD EPYC)."]}}